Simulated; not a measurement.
{"formula": "MgNi2Sn4", "space_group": "R-3m", "property": "plasma frequency and Fermi velocity", "method": {"name": "r²SCAN", "program": "The DFT code and BoltzTraP2 26.3.1", "known_error": "In our tests on 28 metals, its plasma frequencies missed the measured ones by 13% in the median and were mostly too high, most of all in the magnets Fe and FeSn, at 1.7 and 2.6 times the measured."}, "notes": ["BoltzTraP2 interpolated the bands from 438 irreducible k-points. The sums over the Fermi surface are at 300 K, without spin–orbit coupling. The plasma frequency is Drude's, unscreened. All electrons are taken to have one mean free path λ, which isn't calculated. Correlations that make electrons heavier are left out.", "The remaining notes are on the crystal's structure and ground state.", "r²SCAN puts grey tin, the reference for Sn, about 0.1 eV per atom too far below white tin, the metal (against the real difference in Mehl et al., arXiv:2010.07168). So a metal's formation energy can be about 0.1 eV too high for each Sn atom, as our fit to measured intermetallics also finds, with a wide scatter. That changes its energy above the hull only where elemental Sn is a competing phase."], "values": {"plasma_frequency_eV": 5.24, "rms_fermi_velocity_1e5_m_per_s": 7.87, "resistivity_times_mean_free_path_1e-16_ohm_m2": 15.0, "lowest_plasma_frequency_eV": 3.92, "highest_plasma_frequency_eV": 5.78, "resistivity_times_mean_free_path_along_best_axis_1e-16_ohm_m2": 12.5, "resistivity_times_mean_free_path_along_worst_axis_1e-16_ohm_m2": 24.9}, "structure": {"cell": {"a": 4.278, "c": 27.165}, "sites": [["Mg", "3a", 0, 0, 0], ["Ni", "6c", 0, 0, 0.1012], ["Sn", "6c", 0, 0, 0.201], ["Sn", "6c", 0, 0, 0.3962]], "relaxed_in": "r²SCAN", "starting_structure": "a calculated one from the Open Quantum Materials Database"}, "ground_state": {"method": "r²SCAN", "program": "dft", "energy_above_hull_meV_per_atom": 4, "magnetic_order": "none"}, "notes_on_the_results": {"notes": ["The plasma frequency is 5.78 eV in the ab plane and 3.92 along c, with a root mean square of 5.24. On their own k-mesh, these sums have 0.35 states per eV and atom at the Fermi level.", "The resistivity times λ is 12.5 × 10⁻¹⁶ Ω m² in the ab plane and 24.9 along c, with a harmonic mean of 15.0."]}, "run_times": {"this_property": ["r²SCAN single point with band energies, 2 runs (7 atoms, 392 k-points): 14 s (bands at 66 k-points) and 16 s (bands at 144 k-points) on 4 vCPUs (AMD EPYC).", "r²SCAN single point with band energies, 3 runs (7 atoms, 392 k-points): from 12 s (bands at 438 k-points) to 13 s (bands at 320 k-points) on 16 vCPUs (AMD EPYC), summing to 37 s.", "BoltzTraP2, band interpolation and Boltzmann transport, 3 runs (7 atoms, 7 bands): from 9 s (66 irreducible k-points) to 12 s (438 irreducible k-points) on 4 vCPUs (AMD EPYC), summing to 32 s.", "Together these used 14 vCPU-minutes."]}}